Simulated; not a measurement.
{"formula": "Sc8CAs3Se4", "space_group": "R-3m", "property": "orbital make-up of the electronic states", "method": {"name": "r²SCAN, with Löwdin's projections of the states", "program": "our DFT code", "known_error": "In our tests on 61 crystals, our DFT code and VASP agreed within 0.05 eV on a centre and 1 point on a share nine times in ten, but another choice of orbitals often changes a share by 10 to 60% of itself, and typically moves a centre by 0.1 eV, or by 0.3 for an early metal's d and 0.7 for a metal's p."}, "notes": ["Our DFT code projects the states on free atoms' orbitals, made orthogonal by Löwdin's method, and our own script averages over energy, so counts and shares are approximate.", "A shell's centre is the mean energy of the middle 80% of its filled states, over all its element's atoms, and its marks are the means around their 10% and 90% points. Its count includes its share of the bonds, so a formally empty shell has one too.", "Energies are from the Fermi level, and states are counted down to −17 eV. A shell may have gaps between its marks, so its centre is a mean and needn't be a level. Weight in a distant band can pull a mark far out, and the centre too.", "Densities of states are of both spins, and are converged to about 5%, except beside narrow peaks and in dips. Those at the Fermi level are averaged over about 0.1 eV, so beside a steep edge they take in its tail.", "The rest of the states lies in shells that aren't named, such as most elements' outer s, or in no orbital, as between the atoms. Most metals' empty p shells aren't projected on, so their neighbours' counts and shares take in part of that weight.", "The d shell of Sc is wide enough to take in part of the neighbours' states, so its weight in the filled states and at the Fermi level can be too high.", "These states are calculated without spin–orbit coupling, which would split Se 4p."], "values": {"filled_shells": {"Sc 3d": {"electrons_per_atom": 1.8, "centre_eV": -3.24, "lower_mark_eV": null, "upper_mark_eV": -0.4}, "C 2p": {"electrons_per_atom": 3.6, "centre_eV": -2.63, "lower_mark_eV": -3.9, "upper_mark_eV": -2.1}, "As 4s": {"electrons_per_atom": 1.6, "centre_eV": -11.58, "lower_mark_eV": -12.0, "upper_mark_eV": -10.7}, "As 4p": {"electrons_per_atom": 4.1, "centre_eV": -3.4, "lower_mark_eV": -5.2, "upper_mark_eV": -2.2}, "Se 4p": {"electrons_per_atom": 4.8, "centre_eV": -4.56, "lower_mark_eV": -6.0, "upper_mark_eV": -2.7}}, "states_at_the_fermi_level_per_eV_per_atom": 0.39, "mean_states_per_eV_per_atom_in_ranges_from_the_fermi_level": {"−1.5 to 0 eV": 0.13, "−0.3 to 0 eV": 0.3, "0 to 0.3 eV": 0.43, "0 to 1.5 eV": 0.65}, "shares_at_the_fermi_level_percent": {"Sc 3d": 86, "Se 4p": 4, "As 4p": 4, "C 2p": 1, "the rest": 5}, "states_at_the_fermi_level_per_eV_per_atom_of_its_element": {"Sc 3d": 0.67, "C 2p": 0.051, "As 4s": 0.004, "As 4p": 0.074, "Se 4p": 0.07}}, "structure": {"cell": {"a": 7.584, "c": 18.797}, "sites": [["Sc", "6c", 0, 0, 0.2543], ["Sc", "18h", 0.1519, 0.8481, 0.0727], ["C", "3a", 0, 0, 0], ["As", "9e", 0.5, 0, 0], ["Se", "3b", 0, 0, 0.5], ["Se", "9d", 0.5, 0, 0.5]], "relaxed_in": "r²SCAN", "starting_structure": "a calculated one from the Alexandria database"}, "ground_state": {"method": "r²SCAN", "program": "our DFT code", "energy_above_hull_meV_per_atom": 31, "magnetic_order": "none"}, "notes_on_the_results": {"notes": ["Part of Sc 3d lies far down, among the s bands, which pull its lower mark down to −8.4 eV, so that isn't given as a value.", "Within 1.5 eV of the Fermi level the density of states, per eV and atom and averaged over about 0.1 eV, is highest (1.29) at the upper end of that range. Within 1.5 eV of the Fermi level it is lowest (0.024) at −1.20 eV."]}, "run_times": {"this_property": ["Our DFT code, r²SCAN single point with density of states (16 atoms, 6×6×6 k-mesh, 11×11×11 k-mesh for the density of states): 39 s on 16 vCPUs (AMD EPYC)."]}}